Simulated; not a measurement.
{"formula": "CdCr2O4", "space_group": "Fd-3m", "property": "the electronic and static permittivities, Born charges and optical vibrations at Γ", "method": {"name": "the dielectric response, starting from the crystal as relaxed in PBE+U (U = 2.8 eV on Cr)", "program": "our DFT code", "run_in": "PBE+U", "as_run": ["Our DFT code calculated the response to a field and the vibrations at Γ by perturbation theory in PBE+U, for the relaxed crystal, in its magnetic order."], "by_quantity": ["birefringence: PBE+U, of the electrons alone, at long wavelengths; in size", "refractive index: PBE+U, of the electrons alone, at long wavelengths"], "in_general": "Perturbation theory gives the electronic permittivity and, except in most magnets, the Born charges. Where it can't take the ground state's functional, another stands in. Harmonic vibrations give the ions' part. Against measurements, r²SCAN's electronic permittivity was typically 5% off (HSE06's 2%), at worst 31% high or 66% low, and the top frequency 3%. Across 120 crystals, r²SCAN's static permittivity was typically 4% off below 20, and 21% above. Our DFT code gives the electrons' response and force constants. A repeat uses VASP. Our own scripts take slopes where runs give only forces or Berry phases, impose symmetry and sum rules, find the modes, and apply Gonze and Lee's formulas."}, "notes": ["Our DFT code calculated the response to a field and the vibrations at Γ by perturbation theory in PBE+U, for the relaxed crystal, in its magnetic order."], "values": {"electronic_permittivity": 5.44, "static_permittivity": 11.0, "refractive_index": 2.332, "birefringence": 0, "lowest_optical_vibration_at_Γ_in_cm⁻¹": 125, "highest_vibration_at_Γ_without_the_longitudinal_shift_in_cm⁻¹": 646, "highest_vibration_at_Γ_with_the_longitudinal_shift_in_cm⁻¹": 646}, "structure": {"origin_choice": 2, "cell": {"a": 8.718}, "sites": [["Cd", "8a", 0.125, 0.125, 0.125], ["Cr", "16d", 0.5, 0.5, 0.5], ["O", "32e", 0.2687, 0.2687, 0.2687]], "relaxed_in": "PBE+U (U = 2.8 eV on Cr)", "starting_structure": "a measured one from the Crystallography Open Database"}, "notes_on_the_results": {"notes": ["Electronic permittivity ε∞, with the ions held: 5.44. Well below the gap and above the vibrations, the mean gives a refractive index of 2.332.", "Born charges in e, as means over directions: Cd +2.41, Cr +3.02 (principal values +2.29, +2.29 and +4.50), O −2.12.", "Static permittivity, with the ions free and the cell held: 11.0. Of the 5.56 that the ions add to the mean, 3.29 comes from the vibration at 440 cm⁻¹ (kinetic energy 68% O and 31% Cr), 0.94 from that at 147 cm⁻¹ (54% Cd, 31% Cr and 16% O) and 0.77 from that at 355 cm⁻¹ (85% Cr). The polar vibrations' mean frequency, weighted by what each adds and taken over inverse squares, is 285 cm⁻¹.", "Optical vibrations at Γ, without the longitudinal shift, in cm⁻¹: 125 (×3), 147* (×3), 195 (×3), 301 (×2), 355* (×3), 381 (×3), 402 (×3), 419 (×2), 440* (×3), 441 (×2), 450, 459 (×3), 555 (×3), 562* (×3), 624, 646. Those marked * are infrared-active. The lowest one's kinetic energy is 97% Cd, and the highest one's 100% O. With the field that a long polar wave brings, the polar vibrations reach 636 cm⁻¹ at most, so the highest frequency is still the 646 of one that isn't polar."]}, "run_times": {"this_calculation": ["Our DFT code, PBE+U DFPT Γ-point phonons, permittivity and Born charges with their ground state (14 atoms, 5×5×5 k-mesh, 6×6×6 k-mesh for the field's response in a reduced basis, spin-polarised): 1.9 min on 16 vCPUs (AMD EPYC)."]}}